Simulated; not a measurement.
{"formula": "Rb3K3MnBr8", "space_group": "R-3m", "property": "magnetic ground state among collinear orders", "method": {"name": "r²SCAN+U+rVV10 (U = 1.7 eV on Mn)", "program": "dft", "known_error": "On oxides and halides with a U in our tests, it told rightly whether a magnet has a net moment or is an antiferromagnet in 158 of 184, missed measured ordered moments by 0.3 μB on average, and gave an order to 10 of 11 that really have none. Its competing phases and elements may have used any of our builds. Put on one zero, their energies agreed within 0.13 meV per atom in nine of ten, but about one magnetic run in fifty ended in another state."}, "notes": ["The moments are spins alone, and a site's is that within a sphere whose radius is about 0.4 of its atom's shortest bond.", "In our tests on five chlorides and bromides, the gap in r²SCAN with a U was up to 1.5 eV too narrow."], "caution": "Some of these results are doubtful; see the notes after them.", "values": {"magnetic_order": "ferromagnetic", "kind_of_order_is_decided_in_this_method": false, "net_moment_μB_per_formula_unit": 5.0, "magnetisation_T": 0.1, "site_moments_μB": {"Mn": 4.61}, "list_of_orders": [{"order": "spins opposed in 2/3 of the Mn–Mn pairs at 9.22 Å and 2/3 at 9.43 Å", "energy_meV_per_magnetic_atom": -0.1}, {"order": "spins opposed in 2/3 of the Mn–Mn pairs at 9.22 Å and 1/3 at 9.43 Å", "energy_meV_per_magnetic_atom": -0.1}, {"order": "spins opposed in none of the Mn–Mn pairs at 9.22 Å and all at 9.43 Å", "energy_meV_per_magnetic_atom": -0.1}, {"order": "parallel spins", "energy_meV_per_magnetic_atom": 0}]}, "structure": {"cell": {"a": 9.217, "c": 23.373}, "sites": [["Rb", "9d", 0.5, 0, 0.5], ["K", "9e", 0.5, 0, 0], ["Mn", "3a", 0, 0, 0], ["Br", "6c", 0, 0, 0.2546], ["Br", "18h", 0.1414, 0.8586, 0.0672]], "relaxed_in": "r²SCAN+U+rVV10 (U = 1.7 eV on Mn)", "starting_structure": "a calculated one from the Alexandria database"}, "ground_state": {"method": "r²SCAN+U+rVV10", "program": "dft", "energy_above_hull_meV_per_atom": 34}, "notes_on_the_results": {"notes": ["By their coarse meshes of k-points, the list's energies can be several meV off.", "The magnetic order is undecided, since the lowest states are too close to rank with confidence. One of them has opposed spins and no net moment, and the values are for another. The spins lie 9.2 Å or more apart and hardly couple, so they would be paramagnetic at all but the lowest temperatures.", "No state is clearly lower than this one, of those found from four collinear starts. The list's distances and energies, per Mn, are from rougher runs with fewer k-points, on the structure relaxed from parallel spins. With the full k-points, and relaxed only where that promised a gain, the best other state lies 0.1 meV per Mn lower. That is so slight that parallel spins are shown by convention. The gap depends on the order: in r²SCAN+U+rVV10 and on the same k-points, another state, with opposed spins and no net moment, has a gap that is 0.14 eV wider."]}}